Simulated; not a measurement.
{"formula": "PbZn2(BO3)2", "space_group": "Pccn", "property": "Bader charges", "method": {"name": "r²SCAN, with Bader's analysis of the density", "program": "our DFT code", "known_error": "In our tests on over 100 crystals, our DFT code's and VASP's mean charges of an element differed by 0.01 e in the median, and by about 0.3 e at most, in perchlorates, where our DFT code's match a calculation with all the electrons."}, "notes": ["A Bader charge is not an oxidation state: in a salt it's usually smaller, and in an alloy it also counts how the atoms share the space.", "Our own script averages the atoms' charges, and gives any maximum of the density on a bond between two like atoms of a non-metal or metalloid to those atoms.", "The values leave out spin–orbit coupling.", "The remaining notes are on the crystal's structure and ground state.", "The gap in r²SCAN is typically 20 to 30% too narrow, by our tests.", "With spin–orbit coupling a gap in r²SCAN is usually too narrow, so it needn't be nearer the real one than the gap without."], "caution": "The crystal's structure or ground state is in some doubt; see the notes after the results.", "structure": {"cell": {"a": 4.967, "b": 11.18, "c": 10.616}, "sites": [["Pb", "4c", 0.25, 0.25, 0.0646], ["Zn", "8e", 0.1817, 0.0002, 0.3496], ["B", "8e", 0.1952, 0.603, 0.5841], ["O", "8e", 0.0781, 0.1262, 0.9125], ["O", "8e", 0.1557, 0.6236, 0.9776], ["O", "8e", 0.1813, 0.5541, 0.1882]], "relaxed_in": "r²SCAN", "starting_structure": "a measured one from the Crystallography Open Database"}, "values": {"mean_charges_e": {"Pb": 1.44, "Zn": 1.36, "B": 2.41, "O": -1.5}, "mean_basin_volumes_Å3": {"Pb": 27.4, "Zn": 10.6, "B": 1.6, "O": 15.8}}, "ground_state": {"method": "r²SCAN", "program": "our DFT code", "energy_above_hull_meV_per_atom": 4, "magnetic_order": "none"}, "notes_on_the_results": {"notes": ["The remaining notes are on the crystal's structure and ground state.", "The ground state's band edges weren't searched for again with spin–orbit coupling, so its gap with that may be too wide."]}, "run_times": {"this_property": ["Our DFT code, r²SCAN single point with Bader charges (44 atoms, 72 k-points): 30 s on 16 vCPUs (AMD EPYC)."]}}